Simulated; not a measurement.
{"material": "amorphous SiO₂/largely crystalline HfO₂ with an oxide layer of 50% Li and 50% Ti", "family": "dipole layers between amorphous silica and largely crystalline hafnia", "design": {"dopant": "Li", "codopant": "Ti", "share": 50}, "added_cations_1e14_per_cm2": {"Li": 3.63, "Ti": 3.63}, "method": "Learned potentials made this structure. NEP89 quenched the two films, and PET-MAD relaxed them, and then, with every mass set to 25 u, melted the middle of the stack at 5000 K, held it at 3200 K for 4.5 ps, cooled it to 1400 K in 9 ps and then to 100 K, and relaxed it. r²SCAN at 500 eV (PAW, Γ point, dipole correction) then relaxed it for up to 12 steps, towards 0.12 eV/Å. Atoms tagged 0 stayed where the potentials put them, and those tagged 2 moved as one body. The undoped stacks' and crystalline oxides' values were calculated beforehand in the DFT code, with the same PAW files. A threshold shift is the vacuum step of a blank, which is the same stack with a layer of HfO₂, less this stack's.", "check_against_measurements": "This method missed its check: for six elements, differences between mean shifts were 0.32 V off, where 0.25 was allowed and predicting no change gives 0.44. That supports a large change's direction, and not its size. The other quantities are unchecked. No measured shift was compared for Li. Measured with Ti alone, in other stacks: about +0.25 V for 1 nm of its oxide (Maeng et al., Applied Physics Letters 96, 082905, 2010).", "limits": "There is no silicon channel, gate metal or fixed charge, and the layer was put at the interface by hand. The potentials have no explicit long-range electrostatics. PET-MAD's energies favour large dipoles more than r²SCAN's do, so it probably exaggerates differences between layers. The slab's free faces can set its gap. The melt's height is fixed by an assumed volume for each oxide, which the added thickness mostly repeats.", "note": "This is one small glass. Its step scatters from glass to glass by 0.6 to 1.2 V, depending on the layer, so only the mean of many is a prediction. A state's shares are as the DFT code divides it among the atoms, and another division would give other shares.", "zero_of_the_shifts": "The blank only adds HfO₂ to HfO₂, which should shift nothing, yet its vacuum step lies 0.26 ± 0.05 V from that of the stack with no layer, for an unknown cause. So the zero of these shifts is unsure by about that much, and those from the blank were mostly more negative than the measured ones.", "threshold_shift_of_all_cells_V": {"mean": -0.652, "standard_error": 0.075, "cells": 128, "mean_from_the_stack_with_no_layer": -0.387}, "r2SCAN": {"vacuum_step_hafnia_less_silica_eV": 0.94, "slab_gap_eV": 3.003, "highest_filled_state_shares": {"O": 0.95, "Si": 0.0, "Hf": 0.05, "Li": 0.0, "Ti": 0.0}, "lowest_empty_state_shares": {"O": 0.23, "Si": 0.04, "Hf": 0.02, "Li": 0.0, "Ti": 0.72}, "threshold_shift_V": -2.762, "largest_force_left_eV_per_angstrom": 0.119, "dopants": {"Li": {"effective_coordination_number": 3.3, "oxygen_bond_angstrom": 1.933, "share_of_its_oxygens_on_Si": 0.73, "share_of_its_oxygens_on_Hf": 0.27}, "Ti": {"effective_coordination_number": 3.92, "oxygen_bond_angstrom": 1.832, "share_of_its_oxygens_on_Si": 0.62, "share_of_its_oxygens_on_Hf": 0.31}}, "Si_O_Si_bridges": 40, "oxygens_on_one_Si": 16, "O_O_bonds": 0}, "structure_from_the_learned_potentials": {"cell_angstrom": [10.5, 10.5, 28.0], "elements": "O O Si O O O O O O Si Si Si Si O O Si O Si O O O Si Si O O Si O O Si O O O O Si O Si Si O O Si O O O O O O O O Si O O O Si O O O O Si Si Si Si O Si Si O O O O O Si O O Hf O O Hf O Hf Hf O O O Hf Hf O O Hf O Hf O Hf O O O Hf O Hf O O O O O Hf O O O O O O O O O O O O O O O O Hf O O Hf Hf O O O Hf O O Hf Hf O O O Hf O O Hf Hf O Hf Hf Hf Li O Li Ti Li O Li O O Ti Ti O O O O O O Ti", "tags": "110010010100100011101110111010101001111001101001011001010110000100111010212121212121211122222212111112212222111211112111111211222211222212212122111111111111111111", "positions_angstrom": [[3.073, 0.658, 15.07], [4.416, 8.075, 9.994], [0.344, 5.976, 6.224], [9.718, 9.804, 5.412], [3.04, 4.26, 11.89], [4.152, 6.838, 7.911], [7.251, 0.693, 5.297], [8.445, 5.208, 11.851], [0.529, 8.757, 7.531], [8.096, 0.876, 10.72], [0.458, 9.596, 8.903], [3.5, 6.407, 6.484], [7.974, 1.188, 15.564], [6.832, 5.11, 6.774], [0.654, 3.058, 7.956], [5.507, 4.121, 6.642], [7.027, 0.123, 9.701], [10.191, 0.008, 14.227], [8.227, 5.873, 9.119], [6.113, 8.684, 7.916], [1.332, 2.534, 10.485], [5.25, 3.871, 9.725], [7.545, 5.488, 10.586], [4.323, 5.068, 6.027], [1.332, 9.222, 10.214], [9.657, 7.841, 15.244], [4.502, 5.299, 9.96], [5.189, 3.599, 8.15], [0.31, 2.061, 9.305], [5.562, 2.706, 5.77], [9.089, 1.176, 16.695], [8.28, 10.356, 7.5], [7.202, 1.896, 11.639], [6.818, 10.139, 8.183], [4.544, 0.043, 5.38], [1.97, 1.881, 14.641], [4.919, 6.647, 10.772], [4.403, 8.865, 17.675], [9.547, 9.044, 9.524], [5.759, 1.071, 5.934], [3.595, 9.379, 7.531], [4.418, 6.381, 12.284], [6.793, 4.137, 10.137], [9.48, 6.137, 7.154], [2.132, 2.214, 13.043], [8.721, 3.647, 7.504], [3.735, 7.748, 5.522], [10.028, 7.283, 11.913], [0.486, 8.895, 5.897], [9.308, 1.778, 9.971], [0.291, 9.771, 12.954], [1.92, 6.02, 6.702], [4.563, 8.34, 8.335], [4.85, 2.568, 10.614], [1.916, 9.595, 5.452], [6.538, 6.748, 10.804], [0.292, 7.362, 5.328], [4.142, 4.865, 12.936], [5.684, 2.357, 12.045], [8.717, 0.44, 6.028], [3.476, 9.358, 5.902], [0.119, 4.393, 5.745], [10.071, 3.192, 6.739], [1.744, 3.302, 11.898], [9.642, 1.796, 6.027], [0.574, 0.648, 8.527], [3.682, 5.018, 14.455], [10.21, 8.502, 19.007], [3.28, 9.61, 12.541], [8.234, 5.179, 7.641], [8.627, 10.157, 11.643], [5.866, 0.78, 7.53], [6.641, 5.985, 21.177], [9.643, 4.406, 14.412], [4.892, 7.098, 20.886], [6.459, 4.32, 16.092], [6.64, 4.612, 22.649], [4.914, 2.33, 18.428], [1.394, 3.321, 22.277], [6.548, 8.39, 19.171], [3.143, 4.612, 22.648], [6.683, 3.396, 18.139], [8.393, 8.571, 22.272], [3.017, 10.372, 17.309], [1.395, 9.826, 20.69], [8.32, 9.422, 17.657], [8.42, 4.235, 18.668], [9.584, 7.147, 16.726], [3.141, 5.985, 21.174], [3.142, 9.862, 22.649], [10.142, 0.738, 21.173], [10.142, 4.614, 22.649], [3.142, 2.171, 22.703], [6.642, 7.421, 22.702], [1.231, 7.176, 18.464], [1.394, 4.576, 20.693], [10.221, 5.079, 16.158], [8.294, 4.962, 16.803], [4.785, 3.184, 16.363], [6.463, 5.79, 14.715], [4.787, 0.838, 17.119], [8.39, 4.576, 20.694], [8.393, 3.321, 22.276], [6.538, 7.709, 16.773], [10.142, 2.173, 22.701], [3.141, 7.42, 22.699], [4.892, 1.85, 20.886], [10.142, 7.424, 22.7], [0.035, 6.693, 14.509], [10.282, 9.359, 15.454], [8.654, 0.553, 14.168], [8.391, 9.826, 20.689], [1.342, 1.03, 17.182], [9.906, 5.984, 19.034], [5.418, 8.79, 14.167], [3.125, 6.657, 19.049], [8.392, 7.1, 20.885], [6.378, 0.9, 19.049], [7.008, 5.934, 19.02], [6.304, 9.904, 17.716], [4.892, 5.616, 17.068], [7.229, 2.619, 15.3], [10.19, 10.193, 17.673], [6.642, 0.735, 21.176], [1.544, 5.767, 16.917], [3.034, 3.443, 18.243], [10.142, 9.864, 22.642], [1.393, 8.571, 22.273], [4.892, 9.823, 20.692], [1.394, 1.852, 20.886], [8.389, 7.645, 18.648], [1.286, 2.399, 18.624], [4.893, 4.574, 20.691], [6.643, 2.171, 22.702], [6.643, 9.862, 22.648], [4.893, 8.569, 22.275], [8.249, 8.082, 14.459], [8.392, 1.852, 20.885], [3.142, 0.735, 21.177], [3.232, 4.569, 16.412], [1.392, 7.101, 20.884], [5.097, 7.091, 18.443], [10.141, 5.986, 21.177], [4.893, 3.32, 22.275], [5.402, 1.629, 15.452], [5.181, 1.193, 13.066], [2.981, 9.104, 10.899], [6.526, 7.555, 14.995], [7.552, 9.798, 13.282], [0.553, 4.362, 12.18], [9.209, 7.491, 8.644], [5.441, 3.819, 12.79], [6.76, 0.138, 15.818], [4.252, 10.198, 13.726], [10.173, 8.938, 11.408], [1.619, 8.887, 17.466], [10.28, 1.035, 19.136], [0.501, 1.27, 14.706], [10.302, 3.627, 17.869], [3.119, 0.979, 19.037], [1.951, 3.211, 15.554], [9.905, 5.498, 12.949]]}, "structure_after_r2SCAN": {"cell_angstrom": [10.5, 10.5, 28.0], "elements": "O O Si O O O O O O Si Si Si Si O O Si O Si O O O Si Si O O Si O O Si O O O O Si O Si Si O O Si O O O O O O O O Si O O O Si O O O O Si Si Si Si O Si Si O O O O O Si O O Hf O O Hf O Hf Hf O O O Hf Hf O O Hf O Hf O Hf O O O Hf O Hf O O O O O Hf O O O O O O O O O O O O O O O O Hf O O Hf Hf O O O Hf O O Hf Hf O O O Hf O O Hf Hf O Hf Hf Hf Li O Li Ti Li O Li O O Ti Ti O O O O O O Ti", "tags": "110010010100100011101110111010101001111001101001011001010110000100111010212121212121211122222212111112212222111211112111111211222211222212212122111111111111111111", "positions_angstrom": [[3.007, 0.86, 15.005], [4.416, 8.13, 9.976], [0.344, 5.976, 6.224], [9.718, 9.804, 5.412], [3.033, 4.402, 11.775], [4.152, 6.838, 7.911], [7.251, 0.693, 5.297], [8.41, 5.25, 11.86], [0.529, 8.757, 7.531], [8.049, 0.926, 10.704], [0.458, 9.596, 8.903], [3.5, 6.407, 6.484], [7.924, 1.461, 15.386], [6.832, 5.11, 6.774], [0.654, 3.058, 7.956], [5.507, 4.121, 6.642], [6.991, 0.169, 9.683], [10.141, 0.234, 14.089], [8.263, 5.872, 9.12], [6.113, 8.684, 7.916], [1.32, 2.59, 10.464], [5.244, 3.925, 9.711], [7.543, 5.523, 10.58], [4.323, 5.068, 6.027], [1.32, 9.194, 10.196], [9.603, 8.066, 15.12], [4.532, 5.369, 9.92], [5.189, 3.599, 8.15], [0.308, 2.065, 9.306], [5.562, 2.706, 5.77], [9.041, 1.446, 16.515], [8.28, 10.356, 7.5], [7.167, 1.977, 11.591], [6.818, 10.139, 8.183], [4.544, 0.043, 5.38], [1.922, 2.093, 14.597], [4.942, 6.714, 10.734], [4.36, 9.134, 17.498], [9.518, 9.099, 9.49], [5.759, 1.071, 5.934], [3.595, 9.379, 7.531], [4.398, 6.514, 12.226], [6.793, 4.181, 10.099], [9.48, 6.137, 7.154], [2.156, 2.407, 13.004], [8.721, 3.647, 7.504], [3.735, 7.748, 5.522], [9.955, 7.376, 11.823], [0.486, 8.895, 5.897], [9.298, 1.784, 9.96], [0.265, 9.98, 12.828], [1.92, 6.02, 6.702], [4.563, 8.34, 8.335], [4.822, 2.634, 10.592], [1.916, 9.595, 5.452], [6.556, 6.807, 10.747], [0.292, 7.362, 5.328], [4.11, 4.997, 12.857], [5.666, 2.484, 12.017], [8.717, 0.44, 6.028], [3.476, 9.358, 5.902], [0.119, 4.393, 5.745], [10.071, 3.192, 6.739], [1.74, 3.44, 11.831], [9.642, 1.796, 6.027], [0.574, 0.648, 8.527], [3.618, 5.186, 14.349], [10.16, 8.825, 18.867], [3.218, 9.83, 12.475], [8.234, 5.179, 7.641], [8.523, 10.183, 11.619], [5.866, 0.78, 7.53], [6.589, 6.305, 21.029], [9.703, 4.544, 14.351], [4.84, 7.419, 20.738], [6.414, 4.575, 15.973], [6.588, 4.932, 22.501], [4.87, 2.598, 18.304], [1.342, 3.642, 22.129], [6.488, 8.698, 19.004], [3.091, 4.932, 22.5], [6.627, 3.692, 18.02], [8.341, 8.892, 22.125], [2.969, 10.638, 17.197], [1.343, 10.147, 20.542], [8.266, 9.699, 17.482], [8.344, 4.548, 18.545], [9.545, 7.407, 16.61], [3.089, 6.305, 21.026], [3.09, 10.182, 22.501], [10.09, 1.059, 21.025], [10.09, 4.935, 22.502], [3.09, 2.492, 22.556], [6.59, 7.741, 22.554], [1.177, 7.477, 18.337], [1.342, 4.896, 20.545], [10.194, 5.319, 16.1], [8.247, 5.226, 16.655], [4.745, 3.446, 16.252], [6.413, 6.01, 14.558], [4.738, 1.112, 16.987], [8.338, 4.897, 20.546], [8.341, 3.641, 22.128], [6.474, 7.97, 16.613], [10.09, 2.493, 22.553], [3.089, 7.741, 22.551], [4.84, 2.17, 20.738], [10.09, 7.744, 22.553], [-0.042, 6.894, 14.387], [10.228, 9.587, 15.305], [8.617, 0.804, 13.999], [8.339, 10.146, 20.541], [1.294, 1.311, 17.047], [9.854, 6.294, 18.886], [5.4, 9.012, 13.994], [3.077, 6.97, 18.894], [8.34, 7.421, 20.737], [6.341, 1.194, 18.894], [6.968, 6.242, 18.862], [6.257, 10.193, 17.563], [4.845, 5.891, 16.921], [7.187, 2.894, 15.124], [10.136, 10.487, 17.532], [6.59, 1.056, 21.028], [1.501, 6.042, 16.802], [2.993, 3.732, 18.137], [10.09, 10.185, 22.494], [1.341, 8.892, 22.125], [4.84, 10.143, 20.544], [1.342, 2.173, 20.738], [8.347, 7.963, 18.532], [1.246, 2.671, 18.503], [4.841, 4.894, 20.543], [6.591, 2.491, 22.554], [6.591, 10.182, 22.5], [4.841, 8.889, 22.127], [8.199, 8.309, 14.331], [8.34, 2.172, 20.737], [3.09, 1.056, 21.029], [3.185, 4.829, 16.336], [1.34, 7.421, 20.736], [5.044, 7.379, 18.293], [10.089, 6.307, 21.029], [4.841, 3.64, 22.127], [5.352, 1.901, 15.322], [5.138, 1.375, 13.065], [2.943, 9.061, 10.928], [6.473, 7.766, 14.86], [7.44, 9.965, 13.3], [0.553, 4.51, 12.059], [9.292, 7.449, 8.745], [5.425, 3.973, 12.702], [6.707, 0.413, 15.636], [4.186, 10.386, 13.681], [10.1, 9.032, 11.383], [1.567, 9.165, 17.316], [10.22, 1.337, 18.984], [0.452, 1.49, 14.573], [10.254, 3.919, 17.768], [3.063, 1.275, 18.9], [1.918, 3.427, 15.498], [9.9, 5.603, 12.904]]}, "run_times": ["melt and quench of 2 cells with the learned potential PET-MAD, 64 runs (162 atoms): 2,114 to 5,623 s each on 4 vCPUs (AMD EPYC, Intel Xeon).", "r²SCAN relaxation, 128 runs (162 atoms): 72 to 1,006 s each on 16 vCPUs (AMD EPYC, Intel Xeon).", "HSE06 single point, 4 runs (162 atoms): 407 to 1,090 s each on 16 vCPUs (AMD EPYC, Intel Xeon)."]}